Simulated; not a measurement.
{"formula": "Ba5Sr2Ca12", "space_group": "P-1", "property": "relaxed structure and formation energy", "method": {"name": "r²SCAN", "program": "dft", "known_error": "On alloys and other crystals with few anions or none in our tests, it missed measured formation enthalpies by 0.05 eV per atom and volumes by 1.5% on average. Its competing phases and elements may have used any of our builds. Put on one zero, their energies agreed within 0.13 meV per atom in nine of ten, but about one magnetic run in fifty ended in another state."}, "notes": ["A learned potential took the relaxation's first steps, and DFT finished it. No distortion of lower symmetry was looked for, except any that an order of spins or orbitals brings, so the crystal may be unstable against one.", "The hull is built from a list of measured and predicted phases of these elements, in the same method. Most of those were relaxed by a learned potential and then loosely by DFT, which in a few left the potential's cell as it was.", "The states at the Fermi level are averaged over about 0.1 eV.", "A label such as Ba1 counts that element's sites, in the structure's order.", "The formation energy is relative to bcc Ba, fcc Sr (ferromagnetic in r²SCAN, unlike the real metal; the moments lower that metal by about 8 meV per Sr atom) and fcc Ca.", "Our list of phases has no other structure of this formula, so none was compared."], "caution": "Some of these results are doubtful; see the notes after them.", "structure": {"cell": {"a": 7.008, "b": 11.232, "c": 24.527, "alpha": 92.67, "beta": 90.83, "gamma": 91.4}, "sites": [["Ba", "2i", 0.2252, 0.0867, 0.3664], ["Ba", "2i", 0.2266, 0.756, 0.2513], ["Ba", "2i", 0.241, 0.4185, 0.1357], ["Ba", "2i", 0.2557, 0.7499, 0.9235], ["Ba", "2i", 0.2664, 0.7443, 0.5771], ["Sr", "2i", 0.1192, 0.1077, 0.8703], ["Sr", "2i", 0.3858, 0.3903, 0.6334], ["Ca", "2i", 0.0281, 0.8233, 0.7729], ["Ca", "2i", 0.0804, 0.4495, 0.3198], ["Ca", "2i", 0.1429, 0.7493, 0.4185], ["Ca", "2i", 0.1984, 0.4049, 0.9682], ["Ca", "2i", 0.2422, 0.4231, 0.474], ["Ca", "2i", 0.2516, 0.0728, 0.0272], ["Ca", "2i", 0.2642, 0.4197, 0.804], ["Ca", "2i", 0.2738, 0.0695, 0.6958], ["Ca", "2i", 0.2934, 0.0903, 0.532], ["Ca", "2i", 0.3572, 0.7491, 0.0834], ["Ca", "2i", 0.4183, 0.0427, 0.1774], ["Ca", "2i", 0.4685, 0.6881, 0.7299]], "relaxed_in": "r²SCAN", "before_relaxation": {"source": "a calculated one from the Alexandria database", "space_group": "C2/m", "cell": {"a": 19.915, "b": 13.53, "c": 7.053, "beta": 101.97}, "sites": [["Ba", "2a", 0, 0, 0], ["Ba", "4i", 0.2227, 0, 0.0779], ["Ba", "4i", 0.3374, 0, 0.6356], ["Sr", "4h", 0, 0.2475, 0.5], ["Ca", "4i", 0.111, 0, 0.5298], ["Ca", "4i", 0.447, 0, 0.205], ["Ca", "8j", 0.1017, 0.2522, 0.0902], ["Ca", "8j", 0.2011, 0.2419, 0.6977]]}}, "values": {"formation_energy_eV_per_atom": 0.048, "energy_above_hull_meV_per_atom": 56, "cohesive_energy_eV_per_atom": 1.99, "band_gap_eV": 0.0, "states_at_fermi_level_per_eV_per_atom": 0.75, "unenhanced_sommerfeld_coefficient_mJ_per_K2_per_mol_of_atoms": 1.77, "density_g_per_cm3": 2.31, "volume_Å3_per_atom": 50.73, "magnetic_order": "antiferromagnetic", "kind_of_order_is_decided_in_this_method": true, "net_moment_μB_per_formula_unit": 0.0, "dimensions_of_bonding": 3, "is_polar": false, "nearest_neighbours_Å": {"Ca–Ca": 3.62, "Sr–Ca": 3.86, "Ba–Ca": 3.98}, "neighbours": {"Ba1": "9 Ca at 4.01 to 4.70 Å and 3 Ba (1 at 4.18, 1 at 4.20 and 1 at 4.56 Å)", "Ba2": "8 Ca at 3.98 to 4.33 Å, 2 Sr at 4.18 and 4.30 Å and 2 Ba at 4.56 and 4.63 Å", "Ba3": "10 Ca at 4.05 to 4.67 Å and 3 Ba (1 at 4.13, 1 at 4.28 and 1 at 4.63 Å)", "Ba4 and Ba5": "9 Ca at 3.98 to 4.62 Å, 2 Ba at 4.13 to 4.28 Å and 1 Sr at 4.37 to 4.41 Å", "Sr1": "10 Ca at 3.86 to 4.44 Å and 2 Ba at 4.18 and 4.41 Å [anticuboctahedron]", "Sr2": "10 Ca at 3.90 to 4.31 Å and 2 Ba at 4.30 and 4.37 Å [anticuboctahedron]", "Ca1 and Ca12": "6 Ca at 3.62 to 4.27 Å, 1 Sr at 3.93 to 4.03 Å and 3 Ba at 4.01 to 4.13 Å", "Ca2": "6 Ca at 3.75 to 4.25 Å, 2 Sr at 3.93 and 4.23 Å and 4 Ba at 4.02 to 4.67 Å [anticuboctahedron]", "Ca3": "4 Ca at 3.77 to 4.29 Å, 2 Sr at 3.90 and 4.15 Å and 3 Ba (1 at 3.98, 1 at 4.08 and 1 at 4.15 Å)", "Ca4 and Ca9": "5 Ca at 3.77 to 4.43 Å, 1 Sr at 4.04 to 4.12 Å and 4 Ba at 4.08 to 4.70 Å", "Ca5 and Ca6": "6 Ca at 3.88 to 4.40 Å, 2 Sr at 3.98 to 4.31 Å and 4 Ba at 4.08 to 4.61 Å [cuboctahedron]", "Ca7": "4 Ca at 3.85 to 4.33 Å, 2 Sr at 4.05 and 4.28 Å and 5 Ba at 4.10 to 4.62 Å", "Ca8": "3 Ca (1 at 3.81, 1 at 4.03 and 1 at 4.04 Å), 2 Sr at 4.04 and 4.44 Å and 5 Ba at 4.11 to 4.56 Å", "Ca10": "6 Ca at 3.80 to 4.40 Å, 2 Sr at 3.90 and 4.09 Å and 3 Ba (1 at 3.98, 1 at 4.05 and 1 at 4.23 Å)", "Ca11": "6 Ca at 3.70 to 4.27 Å, 2 Sr at 3.86 and 4.22 Å and 3 Ba (1 at 3.98, 1 at 4.15 and 1 at 4.58 Å)"}, "lowest_mixture_of_other_formulas": [{"formula": "Ca", "share_of_atoms": 0.599}, {"formula": "Ba13Sr2", "space_group": "P-1", "share_of_atoms": 0.304, "formation_energy_eV_per_atom": -0.022, "structure_is_from": "Alexandria"}, {"formula": "Sr2Ca", "space_group": "P-3m1", "share_of_atoms": 0.097, "formation_energy_eV_per_atom": -0.01, "structure_is_from": "our own calculations"}], "energy_above_that_mixture_meV_per_atom": 56}, "notes_on_the_results": {"notes": ["The crystal's relaxation began in space group C2/m with 19 atoms in the primitive cell, and didn't keep that symmetry.", "Only some starts reach its moments, and DFT often gives such a metal moments that the real one lacks, so this one's may not be real."]}, "run_times": {"relaxation_and_ground_state": ["The learned potential PET-MAD, first guess at the structure, which DFT may not use (19 atoms): 14 s on 4 vCPUs (AMD EPYC).", "r²SCAN single point (19 atoms, 12 k-points, spin-polarised): 3.3 min on 4 vCPUs (Intel Xeon).", "r²SCAN single point, 27 runs (light settings): from 12 s (19 atoms, 36 k-points) to 18 min (76 atoms, 20 k-points, spin-polarised) on 16 vCPUs, summing to 81 min.", "r²SCAN relaxation, 13 runs: from 29 s (19 atoms, 96 k-points, 3 steps) to 2.7 h (76 atoms, 18 k-points, spin-polarised, 18 steps) on 16 vCPUs, summing to 6.9 h.", "r²SCAN relaxation (76 atoms, 28 k-points, spin-polarised, 2 steps): 18 min on 32 vCPUs (Intel Xeon).", "r²SCAN single point with band energies (76 atoms, 28 k-points, bands at 56 k-points, spin-polarised): 16 min on 16 vCPUs (AMD EPYC).", "Together these used 147 vCPU-hours."]}}